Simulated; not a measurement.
{"formula": "La3BiCu2O8", "space_group": "P4mm", "property": "relaxed structure and formation energy", "method": {"name": "r²SCAN", "program": "dft", "known_error": "On oxides and halides in our tests, it missed measured formation enthalpies by 0.07 eV per atom and volumes by 1% on average. Its competing phases and elements may have used one too. Put on one zero, their energies agreed within 0.13 meV per atom in nine of ten, but about one magnetic run in fifty ended in another state."}, "notes": ["A learned potential took the relaxation's first steps, and DFT finished it. No distortion of lower symmetry was looked for, except any that an order of spins or orbitals brings, so the crystal may be unstable against one.", "The values with spin–orbit coupling rest on a further run, with no atom moved and the spins started along c. All the others leave it out. In our tests on four compounds of Pb, formation energies lay 0.12 eV per atom below measured enthalpies on average without the coupling, and 0.03 below with it.", "The hull is built from a list of measured and predicted phases of these elements, in the same method. Most of those were relaxed by a learned potential and then loosely by DFT, which in a few left the potential's cell as it was.", "In our tests the cohesive energies of 22 transition metals missed by 0.4 eV per atom on average, and a compound carries its elements' errors in proportion.", "Without spin–orbit coupling, which lowers free atoms of Tl, Pb, Bi and Po, the cohesive energy is too high.", "A label such as La1 counts that element's sites, in the structure's order.", "Our list of phases has no other structure of this formula, so none was compared.", "r²SCAN binds monovalent Cu in oxides too weakly against divalent Cu and the metal, by about 0.1 eV for each Cu atom in our test against measurement. So it makes Cu₂O unstable against CuO and Cu, though the real one is stable.", "Without a U, r²SCAN can turn an insulating oxide or halide with moments into a metal.", "r²SCAN can give a metal moments that are too large, or that the real one lacks, and can choose the wrong order."], "caution": "Some of these results are doubtful; see the notes after them.", "values": {"formation_energy_eV_per_atom": -2.417, "energy_above_hull_meV_per_atom": 39, "cohesive_energy_eV_per_atom": 5.6, "band_gap_eV": 0.0, "states_at_fermi_level_per_eV_per_atom": 0.05, "unenhanced_sommerfeld_coefficient_mJ_per_K2_per_mol_of_atoms": 0.12, "density_g_per_cm3": 7.35, "volume_Å3_per_atom": 14.22, "magnetic_order": "antiferromagnetic", "kind_of_order_is_decided_in_this_method": true, "net_moment_μB_per_formula_unit": 0.0, "formation_energy_with_spin_orbit_eV_per_atom": -2.382, "band_gap_with_spin_orbit_eV": 0.0, "states_at_fermi_level_with_spin_orbit_per_eV_per_atom": 0.05, "dimensions_of_bonding": 3, "is_polar": true, "nearest_neighbours_Å": {"Cu–O": 1.99, "Bi–O": 2.31, "La–O": 2.34}, "neighbours": {"La1 and La3": "8 O at 2.40 to 2.67 Å [LaO₈ cube]", "La2": "8 O (4 at 2.34 and 4 at 2.80 Å) [LaO₈ cube]", "Bi": "8 O (4 at 2.31 and 4 at 2.80 Å)", "Cu1 and Cu2": "4 O at 1.99 Å [CuO₄ square]", "O1": "2 Cu at 1.99 Å (178° apart) and 4 La (2 at 2.67 and 2 at 2.80 Å)", "O2": "4 La (2 at 2.34 and 2 at 2.40 Å)", "O3": "2 Cu at 1.99 Å (176° apart), 2 La at 2.66 Å and 2 Bi at 2.80 Å", "O4": "2 Bi at 2.31 Å and 2 La at 2.40 Å"}, "shortest_distances_of_other_pairs_Å": {"La–Cu": 3.35, "Bi–Cu": 3.4, "La–Bi": 3.74, "La–La": 3.74, "Bi–Bi": 3.98, "Cu–Cu": 3.98}, "lowest_mixture_of_other_formulas": [{"formula": "La2CuO4", "space_group": "I4/mmm", "share_of_atoms": 0.6, "formation_energy_eV_per_atom": -2.874, "structure_is_from": "the Materials Project"}, {"formula": "La3Bi5O12", "space_group": "I-43m", "share_of_atoms": 0.286, "formation_energy_eV_per_atom": -2.251, "structure_is_by_analogy": true}, {"formula": "CuO", "space_group": "C2/c", "share_of_atoms": 0.114, "formation_energy_eV_per_atom": -0.771, "structure_is_from": "the Materials Project"}], "energy_above_that_mixture_meV_per_atom": 39}, "structure": {"cell": {"a": 3.977, "c": 12.587}, "sites": [["La", "1a", 0, 0, 0], ["La", "1a", 0, 0, 0.2972], ["La", "1b", 0.5, 0.5, 0.5021], ["Bi", "1b", 0.5, 0.5, 0.7989], ["Cu", "1a", 0, 0, 0.6477], ["Cu", "1b", 0.5, 0.5, 0.1441], ["O", "2c", 0.5, 0, 0.141], ["O", "2c", 0.5, 0, 0.3955], ["O", "2c", 0.5, 0, 0.6426], ["O", "2c", 0.5, 0, 0.8927]], "relaxed_in": "r²SCAN", "before_relaxation": {"source": "a calculated one, made by putting other elements into a structure from the Materials Project or the Crystallography Open Database and relaxing it with the learned potential PET-OMat", "space_group": "P4mm", "cell": {"a": 4.005, "c": 12.616}, "sites": [["La", "1a", 0, 0, 0], ["La", "1a", 0, 0, 0.297], ["La", "1b", 0.5, 0.5, 0.5002], ["Bi", "1b", 0.5, 0.5, 0.7982], ["Cu", "1a", 0, 0, 0.6472], ["Cu", "1b", 0.5, 0.5, 0.144], ["O", "2c", 0.5, 0, 0.1411], ["O", "2c", 0.5, 0, 0.3954], ["O", "2c", 0.5, 0, 0.6424], ["O", "2c", 0.5, 0, 0.8934]]}}, "notes_on_the_results": {"notes": ["The states at the Fermi level are averaged over about 0.1 eV. Its bands overlap so little that this average may be what gives it most of them, so they and the Sommerfeld coefficient are only rough.", "Through its 8 O, La1 shares a face with 1 La, edges with 4 La, 4 Bi and 4 Cu, and corners with 4 La. Through its 8 O, La2 shares a face with 1 La, edges with 8 La and 4 Cu, and corners with 4 La. Through its 8 O, La3 shares a face with 1 Bi, edges with 8 La and 4 Cu, and corners with 4 Bi. Through its 8 O, Bi shares a face with 1 La, edges with 4 La, 4 Bi and 4 Cu, and corners with 4 La. Through its 4 O, Cu1 shares edges with 4 La and 4 Bi, and corners with 4 Cu (Cu–O–Cu 176°). Through its 4 O, Cu2 shares edges with 8 La, and corners with 4 Cu (Cu–O–Cu 178°).", "The strongest bonds, judged by their lengths, form layers, but the longer bonds between those, of which the shortest is Bi–O at 2.80 Å, add up to enough for the network to count as three-dimensional.", "The formation energy is relative to double hcp La, rhombohedral Bi, fcc Cu and O₂ molecules.", "It has no gap, as the valence and conduction bands overlap, by at least 0.16 eV.", "With spin–orbit coupling it has no gap, as the valence and conduction bands overlap by at least 0.26 eV. Without it there is none, as they overlap by at least 0.16 eV. The two overlaps come from different k-points, so a change in them needn't all be the coupling's."]}, "run_times": {"relaxation_and_ground_state": ["The learned potential PET-MAD, first guess at the structure, which DFT may not use (14 atoms): 14 s on 4 vCPUs (AMD EPYC).", "r²SCAN single point, 8 runs: from 12 s (14 atoms, 100 k-points, light settings) to 51 s (28 atoms, 50 k-points, spin-polarised, light settings) on 4 vCPUs (AMD EPYC), summing to 4.2 min.", "r²SCAN single point, 5 runs (spin-polarised): from 25 s (28 atoms, 64 k-points, light settings) to 56 s (28 atoms, 256 k-points) on 16 vCPUs (AMD EPYC), summing to 3.1 min.", "r²SCAN relaxation, 2 runs (spin-polarised, 7 steps): 36 s (14 atoms, 196 k-points) and 59 s (28 atoms, 100 k-points) on 16 vCPUs (AMD EPYC).", "r²SCAN single point with band energies, 2 runs (28 atoms, 256 k-points, spin-polarised): 3.0 min (bands at 123 k-points) and 3.2 min (bands at 13 k-points) on 16 vCPUs.", "r²SCAN single point with density of states (28 atoms, 75 k-points, 600-point k-mesh for the density of states, spin-polarised): 3.4 min on 16 vCPUs (AMD EPYC).", "r²SCAN+SOC single point with density of states (28 atoms, 75 k-points, 600-point k-mesh for the density of states): 28 min on 16 vCPUs (AMD EPYC).", "r²SCAN+SOC single point with band energies (28 atoms, 75 k-points, bands at 10 k-points): 7.4 min on 16 vCPUs (AMD EPYC).", "Together these used 13 vCPU-hours."]}}